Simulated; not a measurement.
{"formula": "La4Mg7Ge6", "space_group": "C2/m", "property": "surface energy and work function", "of": {"face": "(1 0 0)", "termination": "La, with Mg at 0.65 Å beneath it as cut"}, "method": {"name": "r²SCAN on a slab", "program": "dft", "known_error": "In our r²SCAN tests on four faces of Fe and Ni, work functions were 0.25 to 1.0 eV too low, and Fe's mean surface energy matched measurement; other magnets' are untested."}, "notes": ["The slab was started in the crystal's magnetic order, and no other was tried at the face.", "The surface stress is rough: in our test on one face of a metal, it went from 0.8 to 1.9 N/m with the mesh and the thickness.", "The cut breaks 14.1 La–Mg (3.37 to 3.54 Å), 10.6 La–Ge (3.19 to 3.25 Å), 3.5 La–La (3.84 Å) and 3.5 Mg–Ge (2.85 Å) bonds per nm², for the two new faces together.", "The slab is bare and stoichiometric. A learned potential (PET-OMat) chose its cut and starting positions, from which r²SCAN relaxed it. A reconstruction may have been missed, and no other thickness was tried."], "caution": "The crystal's structure or ground state is in some doubt; see the notes after the results.", "structure": {"cell": {"a": 16.903, "b": 4.467, "c": 12.682, "beta": 122.14}, "sites": [["La", "4i", 0.1304, 0, 0.3408], ["La", "4i", 0.2334, 0, 0.1101], ["Mg", "2a", 0, 0, 0], ["Mg", "4i", 0.1877, 0, 0.6559], ["Mg", "4i", 0.4412, 0, 0.1063], ["Mg", "4i", 0.4615, 0, 0.3627], ["Ge", "4i", 0.1043, 0, 0.8074], ["Ge", "4i", 0.352, 0, 0.4713], ["Ge", "4i", 0.3798, 0, 0.8504]], "relaxed_in": "r²SCAN", "starting_structure": "a measured one from the Crystallography Open Database", "slab": {"atoms": 34, "thickness_A": 14.3, "surface_cell": {"a": 4.47, "b": 12.68, "gamma": 90.0}}}, "values": {"surface_energy_J_per_m2": 0.89, "work_function_eV": 2.55, "tensile_surface_stress_averaged_over_directions_N_per_m": 1.1, "outer_atoms_move_out_from_slab_middle_A": {"La": -0.09}}, "ground_state": {"method": "r²SCAN", "program": "dft", "energy_above_hull_meV_per_atom": 0, "magnetic_order": "ferromagnetic", "kind_of_order_is_decided_in_this_method": false}, "notes_on_the_results": {"notes": ["Another cut of this face gives 0.87 J/m².", "The remaining notes are on the crystal's structure and ground state.", "The magnetic order is undecided, since a rougher run with opposed spins, which are slight within the atomic spheres, ended near or below parallel spins and wasn't followed up. DFT often gives a metal weak moments that the real one lacks, so this one's may not be real."]}, "run_times": {"this_property": ["The learned potential PET-OMat, first guess at the structure, which DFT may not use (17 atoms): 7 s on 4 vCPUs (Intel Xeon).", "The learned potential PET-OMat, screening and relaxations of candidate slabs, 3 runs (at most 96 atoms): from 41 s (1 face) to 3.4 min (15 faces) on 16 vCPUs, summing to 4.7 min.", "r²SCAN relaxation in a fixed cell, 2 runs (34 atoms, spin-polarised, cell with vacuum, 5 steps): 8 s (27 k-points) and 10 s (25 k-points) on one H100 GPU.", "r²SCAN relaxation in a fixed cell, 5 runs (spin-polarised, cell with vacuum): from 2.6 min (34 atoms, 25 k-points, 5 steps) to 9.9 min (68 atoms, 15 k-points, 5 steps) on 16 vCPUs, summing to 27 min.", "r²SCAN single point (34 atoms, 65 k-points, spin-polarised, cell with vacuum): 8 s on one H100 GPU.", "r²SCAN single point, 9 runs (spin-polarised): from 2.5 min (17 atoms, 91 k-points, cell with vacuum) to 15 min (85 atoms, 20 k-points, cell with vacuum) on 16 vCPUs, summing to 60 min.", "Together these used 25 vCPU-hours and 26 s of an H100.", "These runs were for 5 cuts of its faces together."]}}